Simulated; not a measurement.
{"formula": "PdPtAgZn", "space_group": "P4mm", "property": "surface energy and work function", "of": {"face": "(0 0 1)", "terminations": ["Ag, with Pd at 1.96 Å beneath it as cut", "Pt, with Zn at 1.61 Å beneath it as cut"]}, "method": {"name": "r²SCAN on a slab", "program": "dft", "known_error": "In our r²SCAN tests, work functions were 0.2 eV too low on average and up to 0.7 (37 faces of 16 crystals), and five elements' mean surface energies within 21% of measurement; compounds' are untested."}, "notes": ["The surface stress is rough: in our test on one face of a metal, it went from 0.8 to 1.9 N/m with the mesh and the thickness.", "The cut breaks 47.7 Pt–Ag (2.87 Å) bonds per nm², for the two new faces together.", "The slab's two sides differ, so its energy and stress are their means, and any pair of numbers is in the order of the terminations.", "The slab is bare and stoichiometric. A learned potential (PET-OMat) chose its cut and starting positions, from which r²SCAN relaxed it, with its middle held. A reconstruction may have been missed, and no other thickness was tried.", "The values leave out spin–orbit coupling."], "structure": {"cell": {"a": 2.897, "c": 7.178}, "sites": [["Pd", "1a", 0, 0, 0], ["Pt", "1a", 0, 0, 0.4472], ["Ag", "1b", 0.5, 0.5, 0.7264], ["Zn", "1b", 0.5, 0.5, 0.2227]], "relaxed_in": "r²SCAN", "starting_structure": "a calculated one from the Alexandria database", "slab": {"atoms": 8, "thickness_A": 14.4, "surface_cell": {"a": 2.9, "b": 2.9, "gamma": 90.0}}}, "values": {"mean_surface_energy_J_per_m2": 1.41, "work_function_eV": [4.19, 5.46], "mean_tensile_surface_stress_averaged_over_directions_N_per_m": 1.7, "outer_atoms_move_out_from_slab_middle_A": [{"Ag": -0.04}, {"Pt": -0.03}]}, "ground_state": {"method": "r²SCAN", "program": "dft", "energy_above_hull_meV_per_atom": 12, "magnetic_order": "none"}, "notes_on_the_results": {"notes": ["Another cut of this face gives 1.38 J/m², as the mean of its two sides."]}, "run_times": {"this_property": ["The learned potential PET-OMat, first guess at the structure, which DFT may not use (4 atoms): 10 s on 4 vCPUs (Intel Xeon).", "The learned potential PET-OMat, screening and relaxations of candidate slabs, 4 runs (at most 112 atoms): from 23 s (1 face) to 2.6 min (14 faces) on 16 vCPUs (AMD EPYC), summing to 4.3 min.", "r²SCAN relaxation in a fixed cell, 2 runs (8 atoms, 169 k-points, cell with vacuum): 42 s (3 steps) and 44 s (4 steps) on 4 vCPUs (Intel Xeon).", "r²SCAN relaxation in a fixed cell, 4 runs (cell with vacuum): from 26 s (20 atoms, 78 k-points, 5 steps) to 86 s (48 atoms, 39 k-points, 4 steps) on 16 vCPUs, summing to 3.9 min.", "r²SCAN single point, 7 runs: from 51 s (8 atoms, 361 k-points, cell with vacuum) to 3.5 min (8 atoms, 1,900 k-points) on 4 vCPUs (Intel Xeon), summing to 12 min.", "r²SCAN single point, 4 runs (cell with vacuum): from 35 s (24 atoms, 133 k-points) to 99 s (48 atoms, 76 k-points) on 16 vCPUs, summing to 4.2 min.", "Together these used 4.2 vCPU-hours.", "These runs were for 6 cuts of its faces together."]}}